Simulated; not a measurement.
{"property": "hyperfine couplings of a paramagnetic defect, as ESR and ENDOR would see them", "host": "cubic BN", "formula": "BN", "defect": "a vacancy of B", "symbol": "v_B", "charge": 0, "spin_S": "3/2", "method": "Every coupling is calculated by DFT, and not measured, in the plane-wave PAW program VASP 6.6.1 (a patched build), with the tensors as in Szász, Hornos, Marsman and Gali (Phys. Rev. B 88, 075202). Each is under its method's name: the screened hybrid HSE06; DD-PBE0, an unscreened hybrid with a share of 1/ε∞ = 0.224 of exact exchange (with ε∞ from r²SCAN in our DFT code); the meta-GGA r²SCAN; or the GGA PBEsol. With less exact exchange a trapped carrier tends to spread further. The cell has 216 sites, on r²SCAN's lattice from our DFT code, with the Γ point alone, a cutoff of 400 eV and the PAW files B and N. The starting structure and the spin came from an earlier search over sites, shapes and spins, in r²SCAN and HSE06 in our DFT code. HSE06 relaxed it at that spin, aiming at forces under 0.05 eV/Å. Each method was then made self-consistent at that one structure and spin, from HSE06's orbitals. The contact term includes VASP's perturbative term for the core's polarisation at B and N, which VASP finds with a GGA's potential in every method. The calculation is scalar-relativistic, with no spin–orbit coupling, and so has no g shift and no orbital term. It has no vibrations either. Nuclear spins, moments and abundances are from EasySpin's table, after Stone (IAEA INDC(NDS)-0658 and 0650).", "lab_check": "For nuclei other than transition-metal guests' own, the method passed its check against 73 measured couplings of 45 centres: HSE06's median error in a coupling's size was 7%, with 65 within 30%. DD-PBE0's was 7%, r²SCAN's 10% and PBEsol's 19%. HSE06's median error in 16 measured quadrupole couplings' sizes was 8%, and 58 of 71 centres had the point group of their source's model. Signs weren't checked, and many of the measured values were read from abstracts or from others' tables. Another 8 measured centres have no finished calculation.", "known_error": "In tests in HSE06 on a few centres, the largest coupling of the atom with the most spin changed by up to 7% in a cell twice as large (5 centres, in SiC, AlN, Si₃N₄ and HfO₂), by up to 3% with a higher cutoff and finer grids (9 centres), and by under 1% when relaxed further (10). In the first two of those tests, weaker couplings changed by up to 11% and 6%. All of those were at the Γ point. For five more centres in smaller cells of InGaZnO₄, In₂O₃ and ZnO, three of them at a mean-value point, the higher cutoff and finer grids changed none by over 4%. In narrower gaps the spin reaches further, and the errors are larger: for Se⁺ in Si, in PBEsol, 512 sites on a mesh changed the nearest Si's coupling by about 20%, and a weaker one by over a factor of two. Each PAW file was tested on a few small radicals or free ions, against all-electron X2C in PySCF in the same functional, with the coupling's operator by our own code. Each isotope below has VASP's error in a for the worst test with s-like spin, and for the worst with pure p or d spin, whose a comes from polarisation alone, where there was such a test. Those errors are percentages of the all-electron HSE06 value, and a positive one lies on the side away from zero. With p or d spin, much of r²SCAN's and PBEsol's difference from HSE06 in a is this error in the core's treatment, so b and the atoms' spins compare the functionals more fairly. The field gradients weren't tested in that way. Quadrupole couplings of B, Zn, Ga, Ge and In may be somewhat off. Searching 61 defects again, with three times the random moves, found a lower state at 7 of their 183 stable charges (4%).", "definitions": "Couplings are for H = S·A·I, with the state's whole spin S, and include the sign of the isotope's magnetic moment. The isotropic part a is the contact term. The axial part b is half of the dipolar principal value of largest size, so an axial tensor has a + 2b along its axis and a − b across it. At g = 2, 28.0 MHz splits a line by 1 mT. Vzz is the electric field gradient's principal value of largest size, and η is |Vxx − Vyy|/|Vzz|. In the methods other than HSE06, b and Vzz are from the principal values whose axes lie nearest to HSE06's. An atom's spin is the net spin, in electrons, of all the space that is nearer to it than to any other atom, so a vacancy's is shared among its neighbours. The parts by angular momentum are those within its PAW sphere, which misses much of a diffuse orbital and can take in some of a neighbour's. Places are in Å from the defect's middle. They and the axes are in the Cartesian frame of the primitive cell below. A small v is a vacancy.", "notes": ["Another state, with Sz = 1/2, was relaxed too, and in HSE06 lies 0.29 eV above this one. That one has opposed spins, and so is a mixture of spin states, whose own energies usually lie further apart."], "structure_in_HSE06": {"in_words": "A 4-fold site of B is empty.", "atoms_as_element_x_y_z_spin": ["N 0.98 0.98 0.98 0.61", "N 0.98 -0.98 -0.98 0.61", "N -0.98 0.98 -0.98 0.61", "N -0.98 -0.98 0.98 0.61"]}, "spin_on_all_atoms_by_element": {"HSE06": {"B": -0.05, "N": 3.04}, "DD-PBE0": {"B": -0.04, "N": 3.04}, "r²SCAN": {"B": -0.07, "N": 3.07}, "PBEsol": {"B": 0.05, "N": 2.95}}, "isotopes": {"¹⁴N": {"I": "1", "γ/2π_MHz/T": 3.078, "Q_barn": 0.02044, "natural_abundance_percent": 99.632, "tests_on_radicals": {"with s-like spin": {"all_electron_a_in_HSE06_MHz": 127, "VASP's_error_percent": {"HSE06": 2, "r²SCAN": 13, "PBEsol": 5}}, "with pure p spin": {"all_electron_a_in_HSE06_MHz": 26.2, "VASP's_error_percent": {"HSE06": 6, "r²SCAN": 67, "PBEsol": 22}}, "VASP's_error_in_b_in_HSE06_percent": 3}}, "¹¹B": {"I": "3/2", "γ/2π_MHz/T": 13.663, "Q_barn": 0.04059, "natural_abundance_percent": 80.1, "tests_on_radicals": {"with s-like spin": {"all_electron_a_in_HSE06_MHz": 375, "VASP's_error_percent": {"HSE06": 1, "r²SCAN": 2, "PBEsol": 4}}, "with pure p spin": {"all_electron_a_in_HSE06_MHz": -22.0, "VASP's_error_percent": {"HSE06": 99, "r²SCAN": -81, "PBEsol": 5}}, "VASP's_error_in_b_in_HSE06_percent": 2}}}, "about_the_shells": "No symmetry was imposed on the runs. The approximate point group has those of the crystal's operations that keep the nearby atoms within 0.07 Å (0.2 Å in a flexible network, if its bonds match), and the main spins and their couplings within 15%, in HSE06 or on a mesh if one was run. Spins and tensors are averaged over it, since the supercell and its k-point often have less symmetry than the defect. Where they split like nuclei by more than that, the group found is too low. A shell is the nuclei of one element that lie about as far from the defect's middle and whose principal values match within about 5% of the largest, by symmetry or by chance. Its values are their mean, and its place, neighbours and axis are those of one of them. Only the defect's own atoms, those with the most spin and the most strongly coupled are given, and none that lies nearly as close to the defect's image in the next cell. The values are for one frozen structure, whose spin can be gathered on fewer atoms than ESR finds. A real centre that hops or tunnels between like distortions shows their average, and one on another of the host's sites may differ.", "approximate_point_group": "Td", "shells": [{"nucleus": "¹⁴N", "count": 4, "role": "the one with the most spin in HSE06", "place_Å": "0.98 -0.98 -0.98", "neighbours": "3 B at 1.52 Å", "spin_on_each_atom": {"HSE06": 0.609, "DD-PBE0": 0.604, "r²SCAN": 0.591, "PBEsol": 0.537}, "spin_in_its_sphere_in_HSE06": {"s": 0.027, "p": 0.436}, "isotropic_a_MHz": {"HSE06": 17.8, "DD-PBE0": 17.2, "r²SCAN": 21.9, "PBEsol": 12.9}, "core's_part_of_a_in_HSE06_MHz": -10.8, "axial_b_MHz": {"HSE06": 10.8, "DD-PBE0": 10.7, "r²SCAN": 10.6, "PBEsol": 9.24}, "principal_values_in_HSE06_MHz": [39.3, 7.0, 7.0], "axis_of_b_in_HSE06": "0.58 -0.58 -0.58", "quadrupole_coupling_eQVzz/h_MHz": {"HSE06": 2.21, "DD-PBE0": 2.17, "r²SCAN": 1.99, "PBEsol": 1.52}, "η_in_HSE06": 0.0}, {"nucleus": "¹¹B", "count": 12, "place_Å": "1.80 -1.80 0.01", "from_the_nearest_atom_with_the_most_spin_Å": 1.52, "neighbours": "4 N at 1.52 to 1.58 Å", "spin_on_each_atom": {"HSE06": -0.005, "DD-PBE0": -0.004, "r²SCAN": -0.007, "PBEsol": 0.001}, "spin_in_its_sphere_in_HSE06": {"s": -0.004, "p": -0.01}, "isotropic_a_MHz": {"HSE06": -5.7, "DD-PBE0": -5.56, "r²SCAN": -6.67, "PBEsol": -4.14}, "core's_part_of_a_in_HSE06_MHz": 0.54, "axial_b_MHz": {"HSE06": 1.0, "DD-PBE0": 1.0, "r²SCAN": 0.96, "PBEsol": 0.91}, "principal_values_in_HSE06_MHz": [-7.01, -6.4, -3.7], "axis_of_b_in_HSE06": "-0.61 0.61 -0.51", "quadrupole_coupling_eQVzz/h_MHz": {"HSE06": -0.31, "DD-PBE0": -0.31, "r²SCAN": -0.35, "PBEsol": -0.38}, "η_in_HSE06": 0.95}, {"nucleus": "¹⁴N", "count": 12, "place_Å": "2.72 -2.71 -0.90", "from_the_nearest_atom_with_the_most_spin_Å": 2.45, "neighbours": "4 B at 1.56 to 1.58 Å", "spin_on_each_atom": {"HSE06": 0.038, "DD-PBE0": 0.038, "r²SCAN": 0.041, "PBEsol": 0.043}, "spin_in_its_sphere_in_HSE06": {"s": 0.003, "p": 0.029}, "isotropic_a_MHz": {"HSE06": 2.25, "DD-PBE0": 2.22, "r²SCAN": 2.55, "PBEsol": 1.94}, "core's_part_of_a_in_HSE06_MHz": -0.74, "axial_b_MHz": {"HSE06": 0.84, "DD-PBE0": 0.84, "r²SCAN": 0.91, "PBEsol": 0.91}, "principal_values_in_HSE06_MHz": [3.92, 1.42, 1.41], "axis_of_b_in_HSE06": "0.67 -0.67 -0.32", "quadrupole_coupling_eQVzz/h_MHz": {"HSE06": 0.2, "DD-PBE0": 0.2, "r²SCAN": 0.21, "PBEsol": 0.23}, "η_in_HSE06": 0.01}, {"nucleus": "¹¹B", "count": 12, "place_Å": "3.61 -1.81 -1.81", "from_the_nearest_atom_with_the_most_spin_Å": 2.88, "neighbours": "4 N at 1.56 Å", "spin_on_each_atom": {"HSE06": -0.002, "DD-PBE0": -0.002, "r²SCAN": -0.002, "PBEsol": -0.001}, "spin_in_its_sphere_in_HSE06": {"p": -0.002}, "isotropic_a_MHz": {"HSE06": -0.73, "DD-PBE0": -0.72, "r²SCAN": -0.98, "PBEsol": -0.71}, "core's_part_of_a_in_HSE06_MHz": 0.08, "axial_b_MHz": {"HSE06": 0.31, "DD-PBE0": 0.31, "r²SCAN": 0.3, "PBEsol": 0.28}, "principal_values_in_HSE06_MHz": [-1.08, -0.99, -0.11], "axis_of_b_in_HSE06": "0.92 -0.28 -0.28", "quadrupole_coupling_eQVzz/h_MHz": {"HSE06": 0.01, "DD-PBE0": 0.01, "r²SCAN": 0.01, "PBEsol": 0.01}}, {"nucleus": "¹¹B", "count": 12, "place_Å": "3.61 -3.61 0.00", "from_the_nearest_atom_with_the_most_spin_Å": 3.85, "neighbours": "4 N at 1.56 Å", "spin_on_each_atom": {"HSE06": 0.004, "DD-PBE0": 0.004, "r²SCAN": 0.004, "PBEsol": 0.004}, "spin_in_its_sphere_in_HSE06": {"p": 0.002}, "isotropic_a_MHz": {"HSE06": 0.42, "DD-PBE0": 0.43, "r²SCAN": 0.43, "PBEsol": 0.4}, "core's_part_of_a_in_HSE06_MHz": -0.12, "axial_b_MHz": {"HSE06": 0.29, "DD-PBE0": 0.29, "r²SCAN": 0.31, "PBEsol": 0.31}, "principal_values_in_HSE06_MHz": [1.0, 0.16, 0.1], "axis_of_b_in_HSE06": "-0.65 0.65 -0.39", "quadrupole_coupling_eQVzz/h_MHz": {"HSE06": -0.03, "DD-PBE0": -0.03, "r²SCAN": -0.04, "PBEsol": -0.04}}, {"nucleus": "¹¹B", "count": 6, "place_Å": "0.00 -3.61 0.00", "from_the_nearest_atom_with_the_most_spin_Å": 2.97, "neighbours": "4 N at 1.56 Å", "spin_on_each_atom": {"HSE06": 0.0, "DD-PBE0": 0.0, "r²SCAN": -0.001, "PBEsol": 0.0}, "isotropic_a_MHz": {"HSE06": -0.34, "DD-PBE0": -0.34, "r²SCAN": -0.47, "PBEsol": -0.31}, "core's_part_of_a_in_HSE06_MHz": 0.02, "axial_b_MHz": {"HSE06": 0.37, "DD-PBE0": 0.37, "r²SCAN": 0.35, "PBEsol": 0.33}, "principal_values_in_HSE06_MHz": [-0.85, -0.57, 0.39], "axis_of_b_in_HSE06": "0.00 1.00 0.00", "quadrupole_coupling_eQVzz/h_MHz": {"HSE06": -0.03, "DD-PBE0": -0.03, "r²SCAN": -0.03, "PBEsol": -0.04}}], "zero_field_splitting": {"about": "It's for H = D(Sz² − S(S+1)/3) + E(Sx² − Sy²), and has only the electrons' magnetic dipole interaction, in one spin-polarised determinant. That leaves out spin–orbit coupling, which matters beside heavier atoms, or where two spins share one atom or a diatomic. It isn't corrected for spin contamination, which can change it by tens of per cent. A D or an E under about 150 MHz can be wholly the supercell's, and where E is near D/3, D's sign means little. Unless symmetry makes it zero, a small E beside a large D is rough, and is given only as a bound. It missed its check against 8 measured centres in diamond, SiC and h-BN: HSE06's median error in D's size was 42%, with 6 too large, and PBEsol's was 23%.", "D_MHz": {"HSE06": -1, "DD-PBE0": -1, "r²SCAN": -1, "PBEsol": -1}, "size_of_E_MHz": {"HSE06": 0, "DD-PBE0": 0, "r²SCAN": 0, "PBEsol": 0}}, "agreement_between_methods": {"about": "Each is against HSE06. The overlap is 1 − Σ|s − s′|/Σ(|s| + |s′|) over all atoms, and is 1 where their spins are the same. The counts and the mean are over the shells above that have a principal value of 5 MHz or more in HSE06, and the mean is of the changes' sizes, in the principal value whose axis lies nearest to that of HSE06's largest. DD-PBE0 has nearly HSE06's share of exact exchange in this host, so their agreement is little test.", "DD-PBE0": {"overlap_of_the_atoms'_spins": 0.99, "shells_with_the_same_sign_of_a": "2 of 2", "same_strongest_shell": true, "mean_change_in_the_largest_principal_value_percent": 2}, "r²SCAN": {"overlap_of_the_atoms'_spins": 0.97, "shells_with_the_same_sign_of_a": "2 of 2", "same_strongest_shell": true, "mean_change_in_the_largest_principal_value_percent": 11}, "PBEsol": {"overlap_of_the_atoms'_spins": 0.91, "shells_with_the_same_sign_of_a": "2 of 2", "same_strongest_shell": true, "mean_change_in_the_largest_principal_value_percent": 21}}, "host_crystal": {"space_group": "F-43m", "primitive_cell_Å": ["1.8049 -1.8049 0.0000", "-1.8049 0.0000 -1.8049", "1.8049 1.8049 0.0000"], "supercell_matrix": [[-3, 0, 3], [-3, 0, -3], [-3, -6, -3]], "nearest_image_Å": 10.8}, "run_times": ["a rough start in PBEsol or PBEsol+U, an HSE06 relaxation, and the couplings in HSE06 and then in the three other methods, in VASP (215 atoms): 1,191 s on 16 vCPUs (Intel Xeon).", "a rough start in PBEsol or PBEsol+U and an HSE06 relaxation of the other state, in VASP (215 atoms): 566 s on 16 vCPUs (Intel Xeon)."]}